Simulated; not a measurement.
{"formula": "Fe3O4", "space_group": "Fd-3m", "property": "relaxed structure and ground state", "method": {"name": "r²SCAN", "program": "VASP 6.6.1", "in_general": "The crystal is relaxed with density functional theory in VASP, a plane-wave PAW code, using r²SCAN, a meta-GGA functional, with spin. DFT starts from a learned potential's guess (PET-MAD or PET-OMat) where that lies near the starting structure, and from the starting structure too where the guess goes far. A few collinear magnetic orders are tried wherever a moment survives, and the relaxation keeps the starting symmetry unless such an order lowers it. All this is at 0 K, for perfectly ordered crystals, without zero-point energy, spin–orbit coupling, a Hubbard U or long-range dispersion forces. VASP gives the energies, forces and stresses, and our own optimiser moves the atoms and the cell, with the stress corrected for the finite cutoff.", "caveats": ["The ground state's runs didn't search the filling of the open d or f shell, so a state of lower energy, perhaps with a gap, may have been missed."]}, "values": {"volume_Å3_per_atom": 10.4, "density_g_per_cm3": 5.28, "formation_energy_eV_per_atom": -1.65, "cohesive_energy_eV_per_atom": 5.25, "band_gap_eV": 0.0, "magnetic_order": "ferrimagnetic", "net_spin_moment_μB_per_formula_unit": 4.0, "largest_atomic_spin_moment_μB": 3.62}, "structure": {"origin_choice": 2, "cell": {"a": 8.35}, "sites": [["Fe", "8a", 0.125, 0.125, 0.125], ["Fe", "16d", 0.5, 0.5, 0.5], ["O", "32e", 0.2547, 0.2547, 0.2547]], "relaxed_in": "r²SCAN", "starting_structure": "a measured one from the Crystallography Open Database", "before_relaxation": {"space_group": "Fd-3m", "origin_choice": 2, "cell": {"a": 8.395}, "sites": [["Fe", "8a", 0.125, 0.125, 0.125], ["Fe", "16d", 0.5, 0.5, 0.5], ["O", "32e", 0.2546, 0.2546, 0.2546]]}}, "measured": ["Measured at 293 K: a = 8.395 Å (Gatta et al., Physics and Chemistry of Minerals, 2007; COD 9010939). The relaxed volume is 1.6% smaller. In the measured cell, the relaxed fractional coordinates put every atom within 0.01 Å of its measured place."], "notes_on_the_results": {"notes": ["Relaxed Fe₃O₄: space group Fd-3m, 14 atoms in the primitive cell, 10.40 Å³ per atom, 5.28 g/cm³", "Neighbours: Fe1 has 4 O at 1.88 Å [FeO₄ tetrahedron]. Fe2 has 6 O at 2.05 Å [FeO₆ octahedron]. O has 4 Fe (1 at 1.88 and 3 at 2.05 Å). The shortest Fe–Fe distance is 2.95 Å.", "Formation energy: −1.650 eV per atom, from ferromagnetic bcc Fe (space group Im-3m) and O₂ molecules.", "Magnetism: ferrimagnetic, with a net moment of 4.00 μB per formula unit (μ₀M = 0.640 T). Spins are parallel out to 2.95 Å, and opposed in all of the Fe1–Fe2 pairs at 3.46 Å and in none of the Fe1–Fe1 pairs at 3.62 Å. The moments within atomic spheres, whose radii are about 0.4 of each atom's shortest bond and so grow with it, are Fe1 −3.54, Fe2 3.62, O 0.07 μB.", "This is the lowest state found from 11 collinear starts. On the structure relaxed from parallel spins, rougher runs with fewer k-points give the states these energies in meV per Fe, by the share of pairs that are opposed: this order (none of Fe2–Fe2 at 2.99 Å and all of Fe1–Fe2 at 3.50 Å), −215; half of Fe2–Fe2 at 2.99 Å and 3/4 of Fe1–Fe2 at 3.50 Å, −135; none of Fe2–Fe2 at 2.99 Å and half of Fe1–Fe2 at 3.50 Å, −121; parallel, 0. With each relaxed and with the full k-points, this state lies 241 meV per Fe below parallel spins. The list leaves out further states, from −99 up.", "Band gap (r²SCAN): none, so it is a metal. The density of states at the Fermi level, averaged over about 0.1 eV, is 0.45 per eV per atom. Its spin polarisation is 100%, in favour of the minority spin. It is a half-metal: the majority spin has a gap of 1.56 eV, with the Fermi level 1.25 eV above the gap's lower edge."]}, "run_times": {"this_calculation": ["VASP, r²SCAN single point, 14 runs (14 atoms): from 2.1 min (3×3×3 k-mesh, spin-polarised, light settings) to 9.7 min (7×7×7 k-mesh, spin-polarised) on 4 vCPUs (AMD EPYC), summing to 81 min.", "VASP, r²SCAN single point, 2 runs (28 atoms, spin-polarised, light settings): 10 min (64 k-points) and 14 min (54 k-points) on 16 vCPUs.", "The learned potential PET-OMat, finite-difference Hessian to precondition DFT's relaxation, 2 runs (14 atoms): 8 to 11 s each on 4 vCPUs (AMD EPYC).", "VASP, r²SCAN relaxation, 2 runs (14 atoms, 5×5×5 k-mesh, spin-polarised): 8.6 min (4 steps) and 12 min (5 steps) on 16 vCPUs (Intel Xeon).", "VASP, r²SCAN single point with band energies (14 atoms, 7×7×7 k-mesh, bands at 49 k-points, spin-polarised): 7.5 min on 16 vCPUs (AMD EPYC).", "Together these used 20 vCPU-hours."]}}